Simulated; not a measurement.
{"formula": "Sn3N4", "space_group": "Fd-3m", "property": "relaxed structure and ground state", "method": {"name": "r²SCAN", "program": "VASP 6.6.1", "in_general": "The crystal is relaxed with density functional theory in VASP, a plane-wave PAW code, using r²SCAN, a meta-GGA functional, with spin. DFT starts from a learned potential's guess (PET-MAD or PET-OMat) where that lies near the starting structure, and from the starting structure too where the guess goes far. A few collinear magnetic orders are tried wherever a moment survives, and the relaxation keeps the starting symmetry unless such an order lowers it. All this is at 0 K, for perfectly ordered crystals, without zero-point energy, spin–orbit coupling, a Hubbard U or long-range dispersion forces. VASP gives the energies, forces and stresses, and our own optimiser moves the atoms and the cell, with the stress corrected for the finite cutoff."}, "values": {"volume_Å3_per_atom": 13.2, "density_g_per_cm3": 7.41, "formation_energy_eV_per_atom": 0.087, "cohesive_energy_eV_per_atom": 4.02, "band_gap_eV": 0.91, "least_direct_gap_eV": 0.91, "magnetic_order": "none"}, "structure": {"origin_choice": 2, "cell": {"a": 9.042}, "sites": [["Sn", "8a", 0.125, 0.125, 0.125], ["Sn", "16d", 0.5, 0.5, 0.5], ["N", "32e", 0.259, 0.259, 0.259]], "relaxed_in": "r²SCAN", "starting_structure": "a calculated one from the Materials Project", "before_relaxation": {"space_group": "Fd-3m", "origin_choice": 2, "cell": {"a": 9.048}, "sites": [["Sn", "8a", 0.125, 0.125, 0.125], ["Sn", "16d", 0.5, 0.5, 0.5], ["N", "32e", 0.259, 0.259, 0.259]]}}, "notes_on_the_results": {"notes": ["Relaxed Sn₃N₄: space group Fd-3m, 14 atoms in the primitive cell, 13.20 Å³ per atom, 7.41 g/cm³", "Neighbours: Sn1 has 4 N at 2.10 Å [SnN₄ tetrahedron]. Sn2 has 6 N at 2.18 Å [SnN₆ octahedron, angles 86 to 94°]. N has 4 Sn (1 at 2.10 and 3 at 2.18 Å). The shortest Sn–Sn distance is 3.20 Å.", "Formation energy: 0.087 eV per atom, from grey Sn (space group Fd-3m) and N₂ molecules.", "Magnetism: no moments survive from a start with parallel spins.", "Band gap (r²SCAN): 0.91 eV, direct, at Γ."]}, "run_times": {"this_calculation": ["VASP, r²SCAN single point, 2 runs (14 atoms): 2.4 min (3×3×3 k-mesh, spin-polarised, light settings) and 3.7 min (5×5×5 k-mesh) on 4 vCPUs (AMD EPYC).", "The learned potential PET-OMat, finite-difference Hessian to precondition DFT's relaxation (14 atoms): 13 s on 4 vCPUs (AMD EPYC).", "VASP, r²SCAN relaxation (14 atoms, 4×4×4 k-mesh, 2 steps): 6.7 min on 4 vCPUs (AMD EPYC).", "VASP, r²SCAN single point with band energies (14 atoms, 5×5×5 k-mesh, bands at 49 k-points): 7.5 min on 4 vCPUs (AMD EPYC).", "Together these used 82 vCPU-minutes."]}}